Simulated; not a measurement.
{"formula": "SrGaF5", "space_group": "I4/m", "property": "electric field gradients and quadrupole couplings", "method": {"name": "r²SCAN", "program": "dft", "known_error": "In our tests on 74 crystals, 83 quadrupole couplings of various elements lay typically 10% from the measured ones, and within 25% four times in five, though small ones can be far off."}, "notes": ["The gradients are for atoms at rest. Vzz is the tensor's principal value of largest size. A coupling is the size of eQVzz/h, for the isotope's tabulated quadrupole moment Q (Stone, IAEA, INDC(NDS)-0833, 2021). A site's number counts its element's sites in the structure's order.", "The remaining notes are on the crystal's structure and ground state.", "The gap of a halide in r²SCAN is typically 25 to 35% too narrow, by our tests."], "caution": "Some of these results are doubtful; see the notes after them.", "values": {"sites": {"Sr1": {"Vzz_1e21_V_per_m2": 5.14, "asymmetry": 0.4, "isotope": "87Sr", "quadrupole_coupling_size_MHz": 37.9, "highest_NQR_line_MHz": 6.24}, "Sr2": {"Vzz_1e21_V_per_m2": -4.87, "asymmetry": 0.79, "isotope": "87Sr", "quadrupole_coupling_size_MHz": 35.9, "highest_NQR_line_MHz": 5.67}, "Ga1": {"Vzz_1e21_V_per_m2": 2.77, "asymmetry": 0.7, "Vzz_axis": "at right angles to c", "isotope": "69Ga", "quadrupole_coupling_size_MHz": 11.5, "highest_NQR_line_MHz": 6.18}, "Ga2": {"Vzz_1e21_V_per_m2": 2.85, "asymmetry": 0.0, "Vzz_axis": "along c (towards a neighbouring F)", "isotope": "69Ga", "quadrupole_coupling_size_MHz": 11.8, "highest_NQR_line_MHz": 5.89}, "Ga3": {"Vzz_1e21_V_per_m2": 2.07, "asymmetry": 0.88, "Vzz_axis": "at right angles to c (towards a neighbouring F)", "isotope": "69Ga", "quadrupole_coupling_size_MHz": 8.56, "highest_NQR_line_MHz": 4.8}, "F1": {"Vzz_1e21_V_per_m2": 12.0, "asymmetry": 0.0}, "F2": {"Vzz_1e21_V_per_m2": 13.8, "asymmetry": 0.0}, "F3": {"Vzz_1e21_V_per_m2": 15.7, "asymmetry": 0.0}, "F4": {"Vzz_1e21_V_per_m2": 9.33, "asymmetry": 0.33}, "F5": {"Vzz_1e21_V_per_m2": 10.2, "asymmetry": 0.63}, "F6": {"Vzz_1e21_V_per_m2": 9.05, "asymmetry": 0.5}, "F7": {"Vzz_1e21_V_per_m2": 7.52, "asymmetry": 0.46}, "F8": {"Vzz_1e21_V_per_m2": 9.35, "asymmetry": 0.3}, "F9": {"Vzz_1e21_V_per_m2": 8.68, "asymmetry": 0.1}}}, "structure": {"cell": {"a": 14.389, "c": 7.348}, "sites": [["Sr", "8h", 0.0494, 0.2231, 0], ["Sr", "8h", 0.2538, 0.4312, 0], ["Ga", "4c", 0, 0.5, 0], ["Ga", "4e", 0, 0, 0.2519], ["Ga", "8h", 0.1851, 0.6673, 0], ["F", "2a", 0, 0, 0], ["F", "2b", 0, 0, 0.5], ["F", "4d", 0, 0.5, 0.25], ["F", "8h", 0.0663, 0.3872, 0], ["F", "8h", 0.1209, 0.5488, 0], ["F", "8h", 0.2253, 0.2585, 0], ["F", "16i", 0.0411, 0.8766, 0.2408], ["F", "16i", 0.0986, 0.7092, 0.1748], ["F", "16i", 0.1058, 0.2398, 0.3254]], "relaxed_in": "r²SCAN", "starting_structure": "a calculated one from the Materials Project"}, "ground_state": {"method": "r²SCAN", "program": "dft", "energy_above_hull_meV_per_atom": 25, "magnetic_order": "none"}, "notes_on_the_results": {"notes": ["By Löwdin's projections, Ga1's p orbital along the axis of Vzz holds 0.35 electrons, and the two across it 0.37 each on average; Ga2's p orbital along the axis of Vzz holds 0.37 electrons, and the two across it 0.38 each on average; Ga3's p orbital along the axis of Vzz holds 0.36 electrons, and the two across it 0.37 each on average. These counts move charge from anions to cations, so they compare only between sites with like neighbours, and to about 0.03 electron. In our tests an imbalance of under 0.2 electron followed the gradient poorly.", "Where the asymmetry is near 1, Vzz's sign and axis say little.", "The remaining notes are on the crystal's structure and ground state.", "The crystal's relaxation began in space group I4 with 56 atoms in the primitive cell, and ended within 0.03 Å of the higher symmetry of space group I4/m.", "The crystal lies 25 meV per atom above another structure of this formula, one built by analogy with a form of SrAlF₅, in space group P2_1/c."]}, "run_times": {"this_property": ["r²SCAN single point with electric field gradients (56 atoms, 48 k-points): 20 s on 16 vCPUs (AMD EPYC).", "r²SCAN single point (56 atoms, 48 k-points): 25 s on 16 vCPUs (AMD EPYC).", "Together these used 12 vCPU-minutes."]}}